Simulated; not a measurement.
{"formula": "ScPdZn2", "space_group": "Fm-3m", "property": "plasma frequency and Fermi velocity", "method": {"name": "r²SCAN", "program": "The DFT code and BoltzTraP2 26.3.1", "known_error": "In our tests on 28 metals, its plasma frequencies missed the measured ones by 13% in the median and were mostly too high, most of all in the magnets Fe and FeSn, at 1.7 and 2.6 times the measured."}, "notes": ["BoltzTraP2 interpolated the bands from 726 irreducible k-points. The sums over the Fermi surface are at 300 K, without spin–orbit coupling. The plasma frequency is Drude's, unscreened. All electrons are taken to have one mean free path λ, which isn't calculated. Correlations that make electrons heavier are left out."], "structure": {"cell": {"a": 6.276}, "sites": [["Sc", "4a", 0, 0, 0], ["Pd", "4b", 0.5, 0.5, 0.5], ["Zn", "8c", 0.25, 0.25, 0.25]], "relaxed_in": "r²SCAN", "starting_structure": "a calculated one from the Open Quantum Materials Database"}, "values": {"plasma_frequency_eV": 5.33, "rms_fermi_velocity_1e5_m_per_s": 6.69, "resistivity_times_mean_free_path_1e-16_ohm_m2": 11.8}, "ground_state": {"method": "r²SCAN", "program": "dft", "energy_above_hull_meV_per_atom": 32, "magnetic_order": "none"}, "notes_on_the_results": {"notes": ["On their own k-mesh, these sums have 0.38 states per eV and atom at the Fermi level.", "The remaining notes are on the crystal's structure and ground state.", "The crystal's relaxation began in space group I4/mmm with 4 atoms in the primitive cell, and ended within 0.03 Å of the higher symmetry of space group Fm-3m."]}, "run_times": {"this_property": ["r²SCAN single point with band energies, 5 runs (4 atoms, 9×9×9 k-mesh): from 9 s (bands at 114 k-points) to 20 s (bands at 320 k-points) on 4 vCPUs, summing to 73 s.", "BoltzTraP2, band interpolation and Boltzmann transport, 3 runs (4 atoms, 4 bands): from 9 s (114 irreducible k-points) to 14 s (726 irreducible k-points) on 4 vCPUs (Intel Xeon), summing to 35 s.", "Together these used 7.2 vCPU-minutes."]}}